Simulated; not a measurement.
{"material": "amorphous Zr₅₅Hf₂₁Ti₁₅La₉ oxide", "family": "amorphous high-κ oxides", "design": {"base": "Zr", "second": "Hf", "second_percent": 21, "third": "Ti", "third_percent": 15, "fourth": "La", "fourth_percent": 9, "nitrogen": 0}, "nominal_atomic_percent": {"Hf": 7.11, "La": 3.05, "O": 66.16, "Ti": 5.08, "Zr": 18.61}, "method": "One cell of this glass, which learned potentials quenched from the melt and DFT then relaxed. One cell's values scatter about the glass's. Springs kept the hot anions from pairing. So fast a quench leaves more disorder than a real glass has, and the composition may really crystallise or unmix. VASP then calculated the cells in r²SCAN+rVV10 at one k-point, without spin. A cell counts as relaxed if no force is over 0.15 eV/Å. A learned potential proposes how the ions follow a strain or a field, and directions in which it slides are pinned. That can leave one cell's modulus a fifth too high. The moduli are Voigt's averages, an upper bound. Neighbours are counted within 1.32 times the cation's usual distance to its three nearest anions, and their means are over the cations. The mean bond length averages each kind of bond's median. The formation energy is from the elements' crystals and molecules, whose runs had their own cutoff and k-meshes, with no correction. The electrons' responses are plain r²SCAN's. The spectrum is of independent electrons on a finer mesh, with the empty bands raised by HSE06's shift. Tauc's line is fitted where α is 30,000 to 200,000 per cm, and no gap is given where it ends well below the cells' lowest transitions. The index is at 633 nm, from ε∞ in a finite field, with that spectrum's dispersion.", "check_against_measurements": {"summary": "Against measurements on dense films and bulk glasses of oxides and oxynitrides, this method's mean error, and its root-mean-square error in a change, were: density 1% low and 5% (45 cases); Young's modulus 18% low and 21% (29 cases); index 1% high and 3% (34 cases); dielectric constant κ 3% low and 37% (76 cases); Tauc gap 13% low and 23% (31 cases, and 1 with no value). Over amorphous materials of all sorts, they were 1% high and 2% for 50 bond lengths, and 1% high and 13% for 53 coordination numbers. No formation energy or thermal conductivity was compared.", "properties": {"density": {"bar": "met", "least_change_taken_as_resolved": "12%"}, "Young's modulus": {"bar": "missed, with an error in a change of 21% (23% among films), against a bar of 11% and 64% for predicting no change", "least_change_taken_as_resolved": "26%"}, "refractive index": {"bar": "missed, with an error in a change of 4.1% among films, against a bar of 3.5% and 19% for predicting no change", "least_change_taken_as_resolved": "7%"}, "dielectric constant κ": {"bar": "missed, with an error in a change of 37% (45% among films), against a bar of 15% and 90% for predicting no change", "least_change_taken_as_resolved": "57%"}, "Tauc gap": {"bar": "missed, with an error in a change of 23%, against a bar of 9% and 39% for predicting no change", "least_change_taken_as_resolved": "26%"}, "mean bond length": {"bar": "missed, with an error in a change of 2.7% among films, against a bar of 2% and 22% for predicting no change", "least_change_taken_as_resolved": "4%"}, "mean coordination number": {"bar": "missed, with an error in a change of 13% (15% among films), against a bar of 10% and 69% for predicting no change", "least_change_taken_as_resolved": "17%"}}}, "known_limit": "In the comparison with measurements, five of nine films with much La or Zr had a calculated κ of 1.6 to 1.8 times the measured one, though two of LaLuO₃ had a third too little. So a rise in κ that comes from adding either may not be real.", "atoms_in_the_cell": {"Hf": 7, "La": 4, "O": 68, "Ti": 5, "Zr": 19}, "density_g_per_cm3": 6.116, "youngs_modulus_gpa": 131.859, "mean_coordination": 6.4, "mean_bond_length_angstrom": 2.154, "formation_energy_ev_per_atom": -3.652, "static_dielectric_constant": 21.61, "refractive_index": 2.17, "tauc_gap_ev": 4.41, "bulk_modulus_gpa": 122.716, "shear_modulus_gpa": 49.912, "electronic_dielectric_constant": 4.544, "hse06_gap_between_levels_at_gamma_ev": 4.504, "failures": [], "structure_from_the_learned_potential": {"cubic_cell_side_angstrom": 10.99, "positions_angstrom": {"Hf": [[4.91, 10.586, 9.429], [4.693, 10.134, 6.041], [8.51, 2.43, 8.357], [0.687, 6.79, 9.08], [7.894, 8.919, 5.54], [9.098, 8.665, 8.776], [0.018, 6.034, 4.132]], "La": [[1.381, 0.018, 8.777], [3.395, 6.242, 6.719], [0.505, 3.525, 7.009], [2.901, 8.058, 0.385]], "O": [[10.301, 7.506, 2.489], [3.056, 9.08, 5.186], [5.58, 0.866, 6.476], [5.196, 2.946, 4.896], [9.203, 4.392, 8.076], [3.588, 10.909, 7.813], [6.977, 3.463, 1.503], [1.874, 5.218, 8.229], [7.707, 3.545, 4.304], [9.551, 5.153, 2.932], [0.297, 1.895, 5.345], [2.376, 2.192, 6.947], [2.107, 5.946, 10.772], [1.433, 8.505, 9.705], [9.978, 10.339, 1.61], [6.718, 2.979, 7.312], [8.841, 1.758, 6.466], [4.9, 8.633, 10.099], [10.443, 1.87, 8.877], [9.53, 3.897, 0.639], [10.137, 5.102, 5.681], [6.641, 5.44, 6.419], [6.149, 10.784, 0.215], [4.968, 6.532, 8.409], [9.082, 9.881, 6.943], [8.562, 7.104, 4.818], [9.854, 7.219, 10.079], [7.406, 3.601, 9.822], [4.964, 4.595, 10.406], [10.142, 7.195, 7.642], [7.751, 6.124, 0.789], [6.643, 5.899, 3.103], [4.211, 4.1, 7.904], [7.428, 8.624, 9.954], [0.051, 2.996, 2.343], [8.083, 1.075, 9.76], [7.456, 6.131, 8.925], [1.682, 5.15, 5.133], [0.898, 10.628, 3.903], [9.47, 1.365, 3.619], [1.474, 5.515, 2.62], [4.501, 4.225, 2.612], [5.602, 9.388, 7.821], [0.494, 7.906, 4.683], [10.128, 10.142, 9.641], [4.406, 9.414, 1.978], [7.63, 7.893, 7.305], [4.61, 1.947, 0.98], [7.728, 10.953, 4.96], [2.655, 0.921, 2.278], [1.626, 8.914, 2.153], [0.913, 1.019, 0.073], [0.607, 10.377, 6.617], [3.211, 10.809, 10.518], [8.406, 1.356, 1.247], [1.736, 7.766, 7.256], [5.099, 7.029, 1.096], [4.152, 5.698, 4.64], [9.477, 9.659, 4.125], [5.951, 8.902, 5.191], [2.611, 2.932, 3.844], [6.478, 1.227, 3.179], [2.182, 3.431, 0.568], [5.421, 1.545, 9.303], [10.969, 4.995, 10.026], [2.903, 2.283, 9.499], [4.115, 0.337, 4.358], [7.554, 8.88, 2.312]], "Ti": [[2.737, 1.499, 0.29], [1.346, 8.874, 5.921], [10.882, 9.252, 2.784], [2.847, 4.74, 3.684], [6.189, 7.847, 8.707]], "Zr": [[0.97, 1.698, 3.51], [8.351, 6.887, 2.594], [8.18, 10.935, 2.835], [5.787, 5.167, 1.26], [8.924, 5.284, 10.202], [3.031, 4.348, 9.801], [2.999, 10.045, 3.214], [7.003, 1.862, 5.361], [6.132, 4.619, 8.468], [4.19, 2.064, 7.539], [8.821, 3.185, 2.523], [4.52, 1.998, 3.062], [8.686, 5.995, 6.771], [6.581, 1.9, 0.098], [9.958, 0.274, 5.56], [6.086, 8.836, 0.863], [0.569, 4.512, 0.962], [6.031, 4.791, 4.622], [9.878, 0.719, 10.799]]}}, "structure_relaxed_by_dft": {"cubic_cell_side_angstrom": 10.972, "positions_angstrom": {"Hf": [[4.91, 10.565, 9.412], [4.682, 10.106, 6.038], [8.515, 2.422, 8.347], [0.698, 6.784, 9.058], [7.88, 8.907, 5.529], [9.093, 8.676, 8.763], [0.008, 6.033, 4.119]], "La": [[1.385, 0.106, 8.744], [3.409, 6.21, 6.701], [0.485, 3.527, 6.998], [2.879, 8.053, 0.374]], "O": [[10.279, 7.497, 2.487], [3.053, 9.043, 5.187], [5.581, 0.851, 6.45], [5.174, 2.948, 4.925], [9.177, 4.391, 8.061], [3.601, 10.878, 7.792], [6.96, 3.457, 1.495], [1.862, 5.187, 8.208], [7.69, 3.544, 4.294], [9.537, 5.149, 2.909], [0.309, 1.894, 5.337], [2.353, 2.149, 6.967], [2.092, 5.942, 10.739], [1.44, 8.503, 9.662], [9.963, 10.319, 1.609], [6.724, 2.969, 7.294], [8.842, 1.749, 6.458], [4.891, 8.623, 10.084], [10.456, 1.891, 8.824], [9.513, 3.878, 0.624], [10.108, 5.095, 5.661], [6.614, 5.433, 6.416], [6.14, 10.765, 0.22], [4.946, 6.521, 8.421], [9.064, 9.871, 6.936], [8.55, 7.095, 4.803], [9.843, 7.211, 10.05], [7.407, 3.591, 9.803], [4.962, 4.551, 10.39], [10.126, 7.204, 7.619], [7.725, 6.129, 0.777], [6.616, 5.91, 3.096], [4.202, 4.089, 7.877], [7.42, 8.621, 9.938], [0.039, 3.004, 2.345], [8.093, 1.073, 9.754], [7.433, 6.128, 8.906], [1.673, 5.157, 5.12], [0.889, 10.618, 3.898], [9.455, 1.359, 3.621], [1.468, 5.522, 2.607], [4.5, 4.202, 2.618], [5.612, 9.374, 7.806], [0.491, 7.911, 4.656], [10.135, 10.142, 9.621], [4.398, 9.41, 1.977], [7.618, 7.881, 7.293], [4.598, 1.938, 0.981], [7.712, 10.929, 4.954], [2.657, 0.923, 2.283], [1.623, 8.903, 2.148], [0.906, 1.039, 0.097], [0.61, 10.338, 6.61], [3.208, 10.804, 10.499], [8.382, 1.353, 1.264], [1.729, 7.701, 7.244], [5.059, 7.009, 1.088], [4.143, 5.703, 4.616], [9.461, 9.641, 4.126], [5.937, 8.874, 5.181], [2.605, 2.935, 3.843], [6.461, 1.23, 3.19], [2.18, 3.425, 0.566], [5.432, 1.543, 9.269], [10.946, 4.981, 9.993], [2.918, 2.273, 9.488], [4.1, 0.328, 4.365], [7.533, 8.872, 2.316]], "Ti": [[2.759, 1.495, 0.314], [1.349, 8.832, 5.931], [10.866, 9.231, 2.79], [2.83, 4.742, 3.674], [6.194, 7.824, 8.696]], "Zr": [[0.965, 1.699, 3.501], [8.328, 6.879, 2.587], [8.149, 10.911, 2.839], [5.77, 5.159, 1.258], [8.907, 5.273, 10.181], [3.026, 4.329, 9.777], [2.99, 10.023, 3.219], [7.009, 1.865, 5.377], [6.121, 4.604, 8.457], [4.188, 2.053, 7.508], [8.804, 3.169, 2.515], [4.514, 1.996, 3.083], [8.671, 5.997, 6.767], [6.569, 1.895, 0.087], [9.956, 0.263, 5.545], [6.06, 8.815, 0.868], [0.56, 4.509, 0.954], [6.023, 4.788, 4.615], [9.879, 0.705, 10.822]]}}, "run_times": ["melt and quench on the learned potential PET-MAD-S 1.6 (with VASP's single points, to correct its pressure), 6 runs (101 to 103 atoms): 5,973 to 6,719 s each on 4 vCPUs (AMD EPYC).", "r²SCAN+rVV10 relaxation in VASP, 6 runs (101 to 103 atoms): 353 to 1,108 s each on 16 vCPUs (AMD EPYC, Intel Xeon).", "r²SCAN response to a field in VASP, 4 runs (101 to 103 atoms): 1,808 to 3,565 s each on 16 vCPUs (AMD EPYC, Intel Xeon).", "r²SCAN+rVV10 force constants in VASP, 4 runs (101 to 103 atoms): 662 to 1,409 s each on 16 vCPUs (AMD EPYC, Intel Xeon).", "r²SCAN+rVV10 elastic constants in VASP, 6 runs (101 to 103 atoms): 992 to 3,644 s each on 16 vCPUs (AMD EPYC, Intel Xeon).", "HSE06 levels in VASP, 4 runs (101 to 103 atoms): 244 to 479 s each on 16 vCPUs (AMD EPYC, Intel Xeon).", "r²SCAN optical spectrum in VASP, 4 runs (101 to 103 atoms): 771 to 1,620 s each on 16 vCPUs (AMD EPYC, Intel Xeon)."]}